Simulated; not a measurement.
{"formula": "Mg2SeS", "space_group": "P3m1", "property": "spin–orbit splittings at the band edges", "method": {"name": "r²SCAN with spin–orbit coupling", "program": "dft", "known_error": "In our tests on 11 semiconductors with no atom heavier than tellurium, r²SCAN's split-off energies were typically 5% under the measured ones (in Carrier and Wei, arXiv:cond-mat/0403409), while its gaps are usually too narrow, and its spin splittings have had only one test against measurement (Sakano et al., arXiv:1205.3005)."}, "notes": ["The bands, and so the gap, were made self-consistent with spin–orbit coupling, with no atom moved.", "The remaining notes are on the crystal's structure and ground state.", "The gap in r²SCAN is typically 20 to 30% too narrow, by our tests."], "structure": {"cell": {"a": 4.123, "c": 6.64}, "sites": [["Mg", "1a", 0, 0, 0], ["Mg", "1b", "1/3", "2/3", 0.4769], ["Se", "1a", 0, 0, 0.6111], ["S", "1b", "1/3", "2/3", 0.1073]], "relaxed_in": "r²SCAN", "starting_structure": "a calculated one from the Open Quantum Materials Database"}, "values": {"r²SCAN_gap_without_the_coupling_eV": 3.54, "r²SCAN_gap_with_the_coupling_eV": 3.42, "valence_top_at": "Γ", "conduction_bottom_at": "Γ", "valence_split_off_energy_eV": 0.3, "valence_spin_splitting_meV": 0, "valence_spin_splitting_coefficient_α_eV_Å": "under 0.05", "conduction_spin_splitting_meV": 0, "conduction_spin_splitting_coefficient_α_eV_Å": "under 0.05"}, "ground_state": {"method": "r²SCAN", "program": "dft", "energy_above_hull_meV_per_atom": 21, "magnetic_order": "none"}, "notes_on_the_results": {"notes": ["Without the coupling, the valence edge at Γ has three levels within 162 meV. With it, the second pair of levels there lies 128 meV lower than the first, and the third 391 meV lower. That fits one threefold level which the crystal field has split, with a split-off energy of 297 meV, though the levels' orbitals weren't examined.", "Without the coupling, the conduction edge isn't a threefold level that lies clear of the other bands, so it gets no split-off energy.", "Spins at the valence edge: the band's two branches lie within 1 meV of each other. Near Γ they have no splitting that is linear in k, or one with a coefficient under 0.05 eV Å.", "Spins at the conduction edge: the band's two branches lie within 1 meV of each other. Near Γ they have no splitting that is linear in k, or one with a coefficient under 0.05 eV Å."]}, "run_times": {"this_property": ["r²SCAN+SOC single point with band energies (4 atoms, 144 k-points, with a search for the band edges over many further k-points): 6 s on 16 vCPUs (AMD EPYC)."]}}